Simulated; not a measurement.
{"formula": "La2Cu2Al", "space_group": "C2/c", "property": "plasma frequency and Fermi velocity", "method": {"name": "r²SCAN", "program": "The DFT code and BoltzTraP2 26.3.1", "known_error": "In our tests on 28 metals, its plasma frequencies missed the measured ones by 13% in the median and were mostly too high, most of all in the magnets Fe and FeSn, at 1.7 and 2.6 times the measured."}, "notes": ["BoltzTraP2 interpolated the bands from 5298 irreducible k-points. The sums over the Fermi surface are at 300 K, without spin–orbit coupling. The plasma frequency is Drude's, unscreened. All electrons are taken to have one mean free path λ, which isn't calculated. Correlations that make electrons heavier are left out."], "values": {"plasma_frequency_eV": 2.71, "rms_fermi_velocity_1e5_m_per_s": 3.1, "resistivity_times_mean_free_path_1e-16_ohm_m2": 22.2, "lowest_plasma_frequency_eV": 2.44, "highest_plasma_frequency_eV": 3.16, "resistivity_times_mean_free_path_along_best_axis_1e-16_ohm_m2": 16.9, "resistivity_times_mean_free_path_along_worst_axis_1e-16_ohm_m2": 27.3}, "structure": {"cell": {"a": 9.94, "b": 5.732, "c": 8.211, "beta": 105.33}, "sites": [["La", "8f", 0.1476, 0.1557, 0.1508], ["Cu", "8f", 0.1365, 0.3627, 0.4975], ["Al", "4e", 0, 0.6449, 0.25]], "relaxed_in": "r²SCAN", "starting_structure": "a calculated one from the Alexandria database"}, "ground_state": {"method": "r²SCAN", "program": "dft", "energy_above_hull_meV_per_atom": 17, "magnetic_order": "none"}, "notes_on_the_results": {"notes": ["The plasma frequency is 3.16 eV at 14° from a, 2.49 along b and 2.44 at 14° from the normal to the ab plane, with a root mean square of 2.71. On their own k-mesh, these sums have 0.66 states per eV and atom at the Fermi level.", "The resistivity times λ is 16.9 × 10⁻¹⁶ Ω m² at 20° from a, 25.5 along b and 27.3 at 20° from the normal to the ab plane, with a harmonic mean of 22.2.", "The remaining notes are on the crystal's structure and ground state.", "Another structure of this formula, one from Alexandria in space group Immm, lies 7 meV per atom below the crystal."]}, "run_times": {"this_property": ["r²SCAN single point with band energies, 14 runs (10 atoms, 200 k-points): from 12 s (bands at 93 k-points) to 44 s (bands at 1,060 k-points) on 16 vCPUs (AMD EPYC), summing to 7.5 min.", "BoltzTraP2, band interpolation and Boltzmann transport, 4 runs (10 atoms): from 3 s (7 bands, 93 irreducible k-points) to 19 s (8 bands, 1,944 irreducible k-points) on 4 vCPUs (AMD EPYC), summing to 29 s.", "BoltzTraP2, band interpolation and Boltzmann transport (10 atoms, 7 bands, 5,298 irreducible k-points): 55 s on 32 vCPUs (Intel Xeon).", "Together these used 2.5 vCPU-hours."]}}